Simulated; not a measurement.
{"formula": "La3BiS6", "space_group": "R-3", "property": "effective masses", "method": {"name": "r²SCAN+rVV10 without spin–orbit coupling or phonons, as the bare bands' conductivity masses, averaged over each edge's carriers at 300 K", "program": "The DFT code and BoltzTraP2 26.3.1", "known_error": "Without spin–orbit coupling, masses in compounds of Tl, Pb, Bi, Po or At can be far off, and in our tests on two lead chalcogenides were about four times the measured ones or more."}, "notes": ["A carrier's mass is the harmonic mean over directions.", "The distance to the next band is the least at one k-point, among the states within 0.1 eV of the edge.", "Spin–orbit coupling on its heavy atoms can change the masses markedly.", "Coordinates of k are in the reciprocal axes of the conventional cell.", "The remaining notes are on the crystal's structure and ground state.", "Without spin–orbit coupling, the gap in r²SCAN+rVV10 of a compound of Pb, Bi or Po can be far wider than the real one, as it is in PbTe and Bi₂Te₃.", "With spin–orbit coupling a gap in r²SCAN+rVV10 is usually too narrow, so it needn't be nearer the real one than the gap without."], "structure": {"cell": {"a": 11.995, "c": 14.15}, "sites": [["La", "18f", 0.0471, 0.2689, 0.2036], ["Bi", "3a", 0, 0, 0], ["Bi", "3b", 0, 0, 0.5], ["S", "18f", 0.0222, 0.2124, 0.4009], ["S", "18f", 0.031, 0.1912, 0.876]], "relaxed_in": "r²SCAN+rVV10", "starting_structure": "a calculated one from the Alexandria database"}, "values": {"electron_mass_mₑ": 2.2, "electron_masses_by_direction_mₑ": {"in the ab plane": 2.8, "along c": 1.6}, "electron_density_of_states_mass_mₑ": 2.3, "effective_density_of_conduction_states_at_300_K_per_cm3": 8.7e+19, "conduction_bottom_at": "Γ", "distance_to_the_next_conduction_band_eV": 0.0, "hole_mass_mₑ": 1.5, "hole_masses_by_direction_mₑ": {"in the ab plane": 1.9, "along c": 1.0}, "hole_density_of_states_mass_mₑ": 2.9, "effective_density_of_valence_states_at_300_K_per_cm3": 1.2e+20, "valence_top_at": "zone-boundary point k = (0.5, 0.5, 0)", "distance_to_the_next_valence_band_eV": 0.28}, "ground_state": {"method": "r²SCAN+rVV10", "program": "dft", "energy_above_hull_meV_per_atom": 78, "magnetic_order": "none"}, "run_times": {"this_property": ["r²SCAN+rVV10 single point with band energies, 5 runs (20 atoms, 3×3×3 k-mesh): from 9 s (bands at 20 k-points) to 83 s (bands at 320 k-points) on 16 vCPUs (AMD EPYC), summing to 3.8 min.", "BoltzTraP2, band interpolation and Boltzmann transport (20 atoms, 8 bands, 410 irreducible k-points): 5 s on 4 vCPUs (AMD EPYC).", "Together these used 61 vCPU-minutes."]}}